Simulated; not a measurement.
{"formula": "Sn2(PO4)Cl", "space_group": "Ama2", "property": "refractive index and optical absorption", "method": {"name": "r²SCAN by independent particles, moved to HSE06's gap, without excitons, local fields, phonons or spin–orbit coupling", "program": "dft", "known_error": "In our tests on 54 crystals with direct gaps over 1.2 eV, it missed the refractive index measured below the gap by 3% on average, while Abbe numbers were about a quarter too high, and absorption near the edge was often only half the measured."}, "notes": ["Local fields, which are strong in a molecule or a molecular ion, would lower the index most along its bonds, and can halve the birefringence.", "The onsets share the error of HSE06's gap. In our tests on 31 oxides and halides of Zn, Cd, Ga, In, Ge, Sn or Sb, HSE06's gap was nearly always narrower than the measured one, by 0.55 eV on average.", "Coordinates of k are in the reciprocal axes of the conventional cell.", "The remaining notes are on the crystal's structure and ground state.", "The gap in r²SCAN is typically 20 to 30% too narrow, by our tests."], "structure": {"cell": {"a": 13.34, "b": 8.904, "c": 4.81}, "sites": [["Sn", "8c", 0.111, 0.1964, 0], ["P", "4b", 0.25, 0.3658, 0.4838], ["O", "4b", 0.25, 0.0404, 0.977], ["O", "4b", 0.25, 0.3133, 0.1748], ["O", "8c", 0.1546, 0.3076, 0.6228], ["Cl", "4a", 0, 0, 0.5882]], "relaxed_in": "r²SCAN", "starting_structure": "a calculated one from the Materials Project"}, "values": {"refractive_index_at_long_wavelengths": 2.02, "electronic_permittivity": 4.07, "refractive_index_at_589_nm": 2.09, "refractive_index_at_589_nm_by_polarisation": {"along a": 2.04, "along b": 2.17, "along c": 2.07}, "birefringence_at_long_wavelengths": 0.099, "birefringence_at_589_nm": 0.13, "abbe_number": 18, "onset_of_direct_absorption_at_1_per_μm_eV": 3.79, "onset_above_band_gap_eV": 0.28, "onset_of_direct_absorption_at_10_per_μm_eV": 4.15, "direct_absorption_at_589_nm_per_μm": 0, "efficiency_of_an_ideal_solar_cell_0.5_μm_thick_by_direct_absorption_percent": 0.4}, "ground_state": {"method": "r²SCAN", "program": "dft", "energy_above_hull_meV_per_atom": 0, "magnetic_order": "none"}, "notes_on_the_results": {"notes": ["Every transition is moved up by 0.53 eV, which makes the least direct gap 3.54 eV, as in HSE06. The band gap in HSE06 is 3.51 eV, and without phonons nothing is absorbed between the two.", "The transition across r²SCAN's least direct gap, at the zone-boundary point k = (0, 1, 0), is weak: its Kane energy 2|p|²/m is 0.18 eV, as a mean over polarisations (0.53 along a, 0.00 along b and 0.00 along c). The first transition at that point whose mean Kane energy is 1 eV or more lies 0.44 eV higher.", "Some polarisation reaches 1 per μm at 3.69 eV, and at 3.93 eV all of them do, a spread of 0.25 eV. By axis, it is first reached at 3.69 eV along a, 3.93 eV along b and 3.93 eV along c.", "Up to 11 eV, the mean ε₂, smoothed, has peaks of 5.1 at 5.4 eV and 4.8 at 6.7 eV."]}, "run_times": {"this_property": ["HSE06 single point with band energies (16 atoms, 30 k-points, bands at 5 k-points): 35 s on 16 vCPUs (AMD EPYC).", "r²SCAN single point with independent-particle optics, 2 runs (16 atoms, 72 k-points): 28 s (1 k-point for the optics, 28 empty bands) and 7.2 min (57 empty bands) on 4 vCPUs (AMD EPYC).", "Together these used 40 vCPU-minutes."]}}